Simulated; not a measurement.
{"formula": "Y2Zn3Ge", "space_group": "Fmmm", "property": "surface energy and work function", "of": {"face": "(0 0 1)", "terminations": ["ZnGe, with 2 Zn at 1.25 Å beneath it as cut", "2 Y, with ZnGe at 1.26 Å beneath it as cut"]}, "method": {"name": "r²SCAN on a slab", "program": "dft", "known_error": "In our r²SCAN tests, work functions were 0.2 eV too low on average and up to 0.7 (37 faces of 16 crystals), and five elements' mean surface energies within 21% of measurement; compounds' are untested."}, "notes": ["The surface stress is rough: in our test on one face of a metal, it went from 0.8 to 1.9 N/m with the mesh and the thickness.", "The cut breaks 25.1 Y–Zn (3.11 Å), 12.5 Y–Ge (3.10 Å) and 6.3 Zn–Ge (2.52 Å) bonds per nm², for the two new faces together.", "The slab's two sides differ, so its energy and stress are their means, and any pair of numbers is in the order of the terminations.", "The slab is bare and stoichiometric. A learned potential (PET-OMat) chose its cut and starting positions, from which r²SCAN relaxed it, with its middle held. A reconstruction may have been missed, and no other thickness was tried."], "values": {"mean_surface_energy_J_per_m2": 1.62, "work_function_eV": [4.36, 2.67], "mean_tensile_surface_stress_averaged_over_directions_N_per_m": 0.0, "outer_atoms_move_out_from_slab_middle_A": [{"Ge": -0.18, "Zn": -0.14}, {"Y": -0.24}]}, "structure": {"cell": {"a": 7.387, "b": 8.637, "c": 14.954}, "sites": [["Y", "8f", 0.25, 0.25, 0.25], ["Y", "8g", 0.249, 0, 0], ["Zn", "8i", 0, 0, 0.1651], ["Zn", "16m", 0, 0.2492, 0.0823], ["Ge", "8i", 0, 0, 0.3333]], "relaxed_in": "r²SCAN", "starting_structure": "a calculated one from the Alexandria database", "slab": {"atoms": 24, "thickness_A": 15.0, "surface_cell": {"a": 5.68, "b": 5.68, "gamma": 98.9}}}, "ground_state": {"method": "r²SCAN", "program": "dft", "energy_above_hull_meV_per_atom": 20, "magnetic_order": "none"}, "notes_on_the_results": {"notes": ["Another cut of this face gives 1.59 J/m²."]}, "run_times": {"this_property": ["The learned potential PET-OMat, first guess at the structure, which DFT may not use (12 atoms): 8 s on 4 vCPUs (AMD EPYC).", "The learned potential PET-OMat, screening and relaxations of candidate slabs, 3 runs (at most 112 atoms): from 1.8 min (1 face) to 6.2 min (13 faces) on 16 vCPUs, summing to 9.9 min.", "r²SCAN relaxation in a fixed cell, 5 runs (cell with vacuum): from 31 s (36 atoms, 25 k-points, 4 steps) to 2.3 min (48 atoms, 28 k-points, 7 steps) on 16 vCPUs (AMD EPYC), summing to 4.5 min.", "r²SCAN single point, 9 runs: from 13 s (12 atoms, 1,024 k-points) to 92 s (48 atoms, 50 k-points, cell with vacuum) on 16 vCPUs (AMD EPYC), summing to 6.5 min.", "Together these used 5.6 vCPU-hours.", "These runs were for 5 cuts of its faces together."]}}